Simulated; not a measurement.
{"subject": "A step of wet etching: the Si–Si bond of Si(SiH₃)₂(OH)–SiH₃, attacked in water by HO₂⁻, as an oxidant, with 4 further water molecules", "context": "The cluster is a free molecule that stands for one site of silicon, with no lattice to hold it. The etchant is met in the SC-1 clean. Clusters and etchants are crossed systematically, so this needn't be a workable etch, and one step's rate isn't a film's etch rate.", "cluster_smiles": "O[Si:1]([SiH3])([SiH3])[SiH3:2]", "etchant_smiles": "[O-:3][OH:4]", "numbered_atoms": "1 is the centre, 2 leaves it, and 3 or an atom like it attacks, and parts from 4. Protons on N, O, S and halogens are free to move, so the names are of the starting forms.", "total_charge": -1, "method": {"search": "A learned potential (OrbMol-v2), with a correction for the solvent that we fitted to DFT, searched at random for the complexes, intermediates and saddles, with protons passing directly or by way of the other molecules. It kept only paths on which the named etchant breaks the named bond, though a water may bind the centre too, and which leave the cluster's other bonds whole. So an attack by another of the molecules, on another bond or on a capping group may be faster. Most of that search ran on a quicker network that we taught to copy the potential, which then refined the lowest. All structures are closed shells, so no path by way of radicals, or of the solid's own electrons and holes, was searched.", "structures_and_vibrations": "B3LYP-D4 in PySCF, in a C-PCM continuum of water with SMD's radii (but at least 2 Å for metals), then converged the lowest candidates, followed each saddle downhill to both its ends by relaxations in short steps, and gave the vibrations, by differences of its forces. Its basis is def2-SVP on H to F, and def2-TZVP on heavier atoms without the main groups' f functions, with diffuse functions on N, chalcogens and halogens. Every structure, vibration and energy here is from DFT or beyond. ", "energies": "Final energies are single points by PySCF, in the def2-TZVPD basis with density fitting, in SMD's continuum of water at 25 °C, with SMD18's radii for Br and I and at least 2 Å for each metal. Elements past Kr have def2's scalar-relativistic core potentials, and there is no other relativity, no spin–orbit coupling and no counterpoise correction. The second continuum is C-PCM, with 1.2 times the van der Waals radii (1.32 Å for H, and at least 2.4 Å for metals) and no surface tensions. The values in a vacuum are on the same structures. There most ions with two or more negative charges don't bind their last electrons, which only the basis holds in. CCSD(T) is a composite estimate of its basis limit in a vacuum, with ωB97M-V's solvation energy added: Hartree–Fock in quadruple zeta, MP2's correlation extrapolated from triple and quadruple zeta (both by PySCF), and Psi4's DLPNO-CCSD(T) less its local MP2 in triple zeta, with its normal cut-offs, but for a tight one on pairs and looser ones on triples. The bases are jun-cc-pV(n+d)Z for H, B to F and Al to Cl, cc-pwCVnZ for the d block, and aug-cc-pwCVnZ less its highest diffuse shell for the heavier p block, with core potentials from Cu on. The d block's outer cores and the heavier p block's d shells are correlated, and other cores are frozen. On 14 small reactions of ours, the local approximation was 0.014 eV (0.6% of their mean size) from canonical CCSD(T) on average, and at most 0.04 eV (3%), and bound every complex a little too weakly. ωB97M-V was repeated in def2-QZVPPD, as a check of the basis. Psi4 repeated ωB97M-V as a second code, with PCMSolver's IEF-PCM on the same spheres, in the median of five tilings. It began from PySCF's orbitals in a small basis, and took from PySCF SMD's surface tensions and any core potentials' integrals.", "charges_and_bond_orders": "Charges, Wiberg's bond orders (both in intrinsic atomic orbitals) and frontier levels are ωB97M-V's in SMD. Atoms are numbered by their lines in that point's own structure, and angles are in degrees.", "free_energies": "A free energy adds to each method's energy the zero-point and thermal terms of a rigid rotor and harmonic oscillator, with Grimme's free-rotor entropy for soft modes, at 1 mol/L. Each state is the lowest arrangement that was found for it, with no symmetry number or entropy of conformers, so values are for one bond. Changes of conformer and of hydrogen bonds, the moves of protons away from an intermediate's centre or within the reactants' and products' complexes, and a metal's uptake of water are all taken to be fast.", "barriers_and_rates": "The barrier is the largest rise in free energy along the path, from the separate reactants, their complex, or any intermediate that is reached before that rise's top. B3LYP-D4, with estimated thermal terms, judges which minima off the path are so reached. But where such a minimum seemed deep enough to raise the barrier, and its way in lay within about 30 kJ/mol of that top, ωB97M-V at 25 °C settles it for all methods. Every method's barrier is along the path that is lowest by ωB97M-V, which needn't be its own lowest. Rates are Eyring's, with no tunnelling or recrossing. The continuum is that of pure water at 25 °C at every temperature, which is a rough stand-in for a hot or concentrated bath, and its own entropy is counted in the energy. Bringing molecules together costs a gas's entropy here, so a barrier from the separate reactants probably grows too fast with temperature, by roughly 15 kJ/mol in 100 K, and these rates give no reliable activation energy."}, "known_errors": "These calculations missed their check against measurements, in every method. On 31 measured rates of molecules in water, ωB97M-V's barriers are 13 kJ/mol (17%) off on average, which is over a hundredfold in rate. It orders 49 of 53 clearly different pairs of molecules' rates rightly, but its differences are about as far off as the measured ones are large. Against 19 etch rates of Si, Ge and their compounds, each taken as one site's barrier, it's 27 kJ/mol (30%) off, and orders only 16 of 21 clear pairs rightly, so it doesn't predict selectivities. Its 22 activation energies are 30 kJ/mol (51%) too low on average. No molecule tested an oxidation, fluoride's attack on Si, or any bond of Si or Ge but Si–O, and nothing tested HfO₂, ZrO₂, a low-k film or any III–V compound but AlN. For Si–Si and Si–H bonds, ωB97M-V's barriers are 4 kJ/mol (5%) off on average against five etch rates of silicon, in baths with no oxidant. In our oxidations by peroxides, ωB97M-V is on average 14 kJ/mol (about 12% of the barrier) above CCSD(T) at 100 highest saddles whose O–O is over 1.7 Å, by up to 49, but on average level with it at 292 shorter ones. So a barrier with a long O–O is probably too high, and its choice between two mechanisms with unlike O–O lengths is unreliable. The products' complex is the lowest oxidised form that was found, which may lie further steps beyond the last saddle. In our own tests, three new searches in place of the one, with an earlier and less thorough way of following them up, moved 102 barriers by 4 kJ/mol (6%) on average, 13 of them by over 10, and by at most 26. Converging and vibrating the structures again in a triple-zeta basis on every atom moved 21 smaller cases' barriers by 1.2 kJ/mol (1.4%) on average, and by at most 4. The forces leave out the grid's response. Adding it, on a finer grid, moved 34 structures' free energies by 0.3 kJ/mol on average (0.4% of a typical barrier), and by at most 3.", "separate_reactants": {"about": "The zero of every level is the cluster alone at 1 mol/L, and the etchant together with its waters at 1 mol/L, each in the continuum. The etchant's waters are arranged as in a further search, for forms with fewer hydrogen bonds, whose softer vibrations lower the free energy. ", "cluster": {"centre": "Si2", "centre's_charge": 0.52, "centre's_neighbours": [{"atoms": "Si2–Si5", "group": "SiH₃, which leaves", "length_ang": 2.355, "bond_order": 0.95, "charge": 0.36}, {"atoms": "Si2–O1", "group": "OH", "length_ang": 1.682, "bond_order": 0.74, "charge": -0.9, "hydrogen_bonds_accepted": 0, "angle_from_the_leaving_atom": 111}, {"atoms": "Si2–Si3", "group": "SiH₃", "length_ang": 2.348, "bond_order": 0.97, "charge": 0.39, "angle_from_the_leaving_atom": 110}, {"atoms": "Si2–Si4", "group": "SiH₃", "length_ang": 2.355, "bond_order": 0.95, "charge": 0.36, "angle_from_the_leaving_atom": 109}], "highest_filled_eV": -9.275, "lowest_empty_eV": 0.667}, "etchant_with_its_waters": {"molecules": "HO₂⁻ + 4 H₂O", "highest_filled_eV": -9.033, "imaginary_modes_counted_as_real_per_cm": ["29i"]}}, "mechanism": "oxidation in several steps", "lowest_path_found": [{"point": "the reactants' complex", "molecules": "Si₄H₉O⁻ + H₂O₂ + 4 H₂O", "free_energy_at_25_C_kJ_per_mol": {"ωB97M-V": 4.9, "PBE0-D3(BJ)": -3.9, "r²SCAN-D4": -6.9, "LC-ωPBE-D3(BJ)": 8.6, "ωB97M-V in C-PCM": -5.8}, "energy_without_thermal_terms_by_ωB97M-V_kJ_per_mol": -75.8, "centre": "Si2", "centre's_charge": 0.57, "centre's_neighbours": [{"atoms": "Si2–Si5", "group": "SiH₃, which leaves", "length_ang": 2.36, "bond_order": 0.94, "charge": 0.32}, {"atoms": "Si2–O1", "group": "O", "length_ang": 1.626, "bond_order": 0.87, "charge": -1.0, "hydrogen_bonds_accepted": 3, "angle_from_the_leaving_atom": 113}, {"atoms": "Si2–Si3", "group": "SiH₃", "length_ang": 2.36, "bond_order": 0.93, "charge": 0.32, "angle_from_the_leaving_atom": 106}, {"atoms": "Si2–Si4", "group": "SiH₃", "length_ang": 2.36, "bond_order": 0.94, "charge": 0.32, "angle_from_the_leaving_atom": 106}], "imaginary_modes_counted_as_real_per_cm": ["4i"]}, {"point": "saddle 1", "what": "Between the two ends of its descents, Si2–O6 forms.", "unstable_mode_per_cm": "92i", "that_mode_mostly_changes": ["Si2–O6"], "free_energy_at_25_C_kJ_per_mol": {"ωB97M-V": 38.2, "PBE0-D3(BJ)": 40.4, "r²SCAN-D4": 32.9, "LC-ωPBE-D3(BJ)": 48.6, "ωB97M-V in C-PCM": 25.0}, "energy_without_thermal_terms_by_ωB97M-V_kJ_per_mol": -45.6, "centre": "Si2", "centre's_charge": 0.61, "centre's_neighbours": [{"atoms": "Si2–Si5", "group": "SiH₃, which leaves", "length_ang": 2.351, "bond_order": 0.93, "charge": 0.33}, {"atoms": "Si2–O1", "group": "OH", "length_ang": 1.682, "bond_order": 0.73, "charge": -0.92, "hydrogen_bonds_accepted": 0, "angle_from_the_leaving_atom": 123}, {"atoms": "Si2–Si3", "group": "SiH₃", "length_ang": 2.348, "bond_order": 0.94, "charge": 0.34, "angle_from_the_leaving_atom": 111}, {"atoms": "Si2–Si4", "group": "SiH₃", "length_ang": 2.387, "bond_order": 0.89, "charge": 0.28, "angle_from_the_leaving_atom": 99}, {"atoms": "Si2–O6", "group": "O(O)", "length_ang": 2.329, "bond_order": 0.17, "charge": -0.54, "hydrogen_bonds_accepted": 2, "angle_from_the_leaving_atom": 81}]}, {"point": "intermediate 1", "what": "an adduct", "molecules": "Si₄H₁₁O₃⁻ + 4 H₂O", "free_energy_at_25_C_kJ_per_mol": {"ωB97M-V": 15.6, "PBE0-D3(BJ)": 18.4, "r²SCAN-D4": 11.0, "LC-ωPBE-D3(BJ)": 32.0, "ωB97M-V in C-PCM": 2.9}, "energy_without_thermal_terms_by_ωB97M-V_kJ_per_mol": -68.5, "centre": "Si2", "centre's_charge": 0.76, "centre's_neighbours": [{"atoms": "Si2–Si5", "group": "SiH₃, which leaves", "length_ang": 2.368, "bond_order": 0.88, "charge": 0.28}, {"atoms": "Si2–O1", "group": "OH", "length_ang": 1.711, "bond_order": 0.66, "charge": -0.89, "hydrogen_bonds_accepted": 1, "angle_from_the_leaving_atom": 123}, {"atoms": "Si2–Si3", "group": "SiH₃", "length_ang": 2.494, "bond_order": 0.74, "charge": 0.15, "angle_from_the_leaving_atom": 90}, {"atoms": "Si2–Si4", "group": "SiH₃", "length_ang": 2.356, "bond_order": 0.91, "charge": 0.3, "angle_from_the_leaving_atom": 117}, {"atoms": "Si2–O7", "group": "O(O)", "length_ang": 1.852, "bond_order": 0.44, "charge": -0.56, "hydrogen_bonds_accepted": 1, "angle_from_the_leaving_atom": 86}]}, {"point": "saddle 2", "what": "Between the two ends of its descents, Si5–O7 forms, Si2–Si5 breaks, O6–O7 breaks and H29 moves from O1 to O6.", "unstable_mode_per_cm": "425i", "that_mode_mostly_changes": ["O6–O7", "Si5–O7"], "free_energy_at_25_C_kJ_per_mol": {"ωB97M-V": 39.8, "PBE0-D3(BJ)": 31.2, "r²SCAN-D4": 3.5, "LC-ωPBE-D3(BJ)": 69.0, "ωB97M-V in C-PCM": 29.2}, "energy_without_thermal_terms_by_ωB97M-V_kJ_per_mol": -47.2, "centre": "Si2", "centre's_charge": 0.79, "centre's_neighbours": [{"atoms": "Si2–Si5", "group": "SiH₃, which leaves", "length_ang": 2.509, "bond_order": 0.64, "charge": 0.25}, {"atoms": "Si2–O1", "group": "OH", "length_ang": 1.742, "bond_order": 0.58, "charge": -0.9, "hydrogen_bonds_accepted": 1, "angle_from_the_leaving_atom": 161}, {"atoms": "Si2–Si3", "group": "SiH₃", "length_ang": 2.354, "bond_order": 0.92, "charge": 0.3, "angle_from_the_leaving_atom": 92}, {"atoms": "Si2–Si4", "group": "SiH₃", "length_ang": 2.377, "bond_order": 0.88, "charge": 0.28, "angle_from_the_leaving_atom": 91}, {"atoms": "Si2–O7", "group": "O(O)", "length_ang": 1.744, "bond_order": 0.6, "charge": -0.57, "hydrogen_bonds_accepted": 1, "angle_from_the_leaving_atom": 70}], "other_changing_bonds": [{"atoms": "Si5–O7", "length_ang": 2.512, "bond_order": 0.16}, {"atoms": "O6–O7", "length_ang": 1.624, "bond_order": 0.81}]}, {"point": "the products' complex", "molecules": "Si₄H₉O₂⁻ + 5 H₂O", "free_energy_at_25_C_kJ_per_mol": {"ωB97M-V": -514.8, "PBE0-D3(BJ)": -494.5, "r²SCAN-D4": -506.6, "LC-ωPBE-D3(BJ)": -502.0, "ωB97M-V in C-PCM": -524.4}, "energy_without_thermal_terms_by_ωB97M-V_kJ_per_mol": -590.1, "centre": "Si2", "centre's_charge": 1.08, "centre's_neighbours": [{"atoms": "Si2–Si5", "group": "SiH₃(O), which leaves", "length_ang": 3.118, "bond_order": 0, "charge": 1.02}, {"atoms": "Si2–O1", "group": "O", "length_ang": 1.608, "bond_order": 0.91, "charge": -1.01, "hydrogen_bonds_accepted": 3}, {"atoms": "Si2–Si3", "group": "SiH₃", "length_ang": 2.362, "bond_order": 0.9, "charge": 0.29}, {"atoms": "Si2–Si4", "group": "SiH₃", "length_ang": 2.36, "bond_order": 0.91, "charge": 0.3}, {"atoms": "Si2–O6", "group": "O(Si)", "length_ang": 1.671, "bond_order": 0.68, "charge": -1.01, "hydrogen_bonds_accepted": 0}]}], "barrier": {"at_25_C_kJ_per_mol": {"ωB97M-V": 39.8, "PBE0-D3(BJ)": 44.3, "r²SCAN-D4": 39.8, "LC-ωPBE-D3(BJ)": 69.0, "ωB97M-V in C-PCM": 35.1}, "range_over_the_methods_kJ_per_mol": 33.9, "that_range_as_percent_of_ωB97M-V's_barrier": 85, "by_ωB97M-V_it_runs": "from the separate reactants to saddle 2", "its_parts_by_ωB97M-V_kJ_per_mol": {"energy_in_a_vacuum": -137.1, "the_continuum": 89.9, "zero_point_energy": 18.3, "thermal_enthalpy": -9.1, "minus_T_times_entropy": 77.8}, "the_same_rise_by_the_structures'_B3LYP-D4_kJ_per_mol": 44.2, "the_same_rise_in_repeats_kJ_per_mol": {"ωB97M-V/def2-QZVPPD": 40.8, "ωB97M-V by Psi4": 39.6}}, "rates": [{"celsius": 25, "barrier_by_ωB97M-V_kJ_per_mol": 39.8, "log10_of_the_rate_per_second_with_1_mol_per_L_of_etchant": {"ωB97M-V": 5.8, "PBE0-D3(BJ)": 5.0, "r²SCAN-D4": 5.8, "LC-ωPBE-D3(BJ)": 0.7, "ωB97M-V in C-PCM": 6.6}, "log10_of_the_dilute_rate_constant_from_the_separate_reactants_by_ωB97M-V_L_per_mol_s": 5.8}, {"celsius": 80, "barrier_by_ωB97M-V_kJ_per_mol": 53.0, "log10_of_the_rate_per_second_with_1_mol_per_L_of_etchant": {"ωB97M-V": 5.0, "PBE0-D3(BJ)": 5.0, "r²SCAN-D4": 6.1, "LC-ωPBE-D3(BJ)": 0.7, "ωB97M-V in C-PCM": 6.6}}], "net_reaction": {"about": "That bond's reaction with the neutral reagent, between separate molecules in the continuum with no explicit water, each at 1 mol/L but for water, which is pure. The path's own products may differ from these, as by taking up water. Against eight measured equilibria, ωB97M-V's net reactions are 28 kJ/mol (109%) too favourable for the four in which HF replaces a borate's OH, and 6 (47%) off on average for the rest.", "smiles": "OO + O[Si]([SiH3])([SiH3])[SiH3] >> O + O[Si]([SiH3])([SiH3])O[SiH3]", "free_energy_at_25_C_kJ_per_mol": {"ωB97M-V": -517.2, "PBE0-D3(BJ)": -489.3, "r²SCAN-D4": -503.6, "LC-ωPBE-D3(BJ)": -505.8, "CCSD(T)": -525.8, "ωB97M-V in C-PCM": -519.5}, "energy_without_thermal_terms_by_ωB97M-V_kJ_per_mol": -532.8}, "other_saddles_or_held_points": {"about": "These are the structures' own B3LYP-D4 energies, with no thermal terms, above the reactants' complex. None is on the paths above.", "list": [{"between": ["the reactants' complex", "an intermediate with the bond whole"], "is_a_saddle": true, "energy_kJ_per_mol": 43.1, "changing_bonds_ang": ["Si–O 3.09"]}, {"between": ["intermediate 1", "an intermediate with the bond whole"], "is_a_saddle": true, "energy_kJ_per_mol": 57.0, "changing_bonds_ang": ["Si–O 2.94", "Si–O 2.22"]}, {"between": ["the products' complex", "an intermediate with the bond whole"], "is_a_saddle": true, "energy_kJ_per_mol": 58.6, "changing_bonds_ang": ["Si–Si 2.43", "Si–O 2.61", "O–O 1.65"]}]}, "starts_in_the_search": 8568, "series": ["Si–SiH₃, with OH or SiH₃ on the centre, in which what changes is the number of SiH₃ groups on the centre", "Si(OH)–SiH₃, with SiH₃ or GeH₃ on the centre, in which what changes is the number of GeH₃ groups on the centre", "M(OH) with three M′H₃ groups, one of which leaves, in which what changes is the elements M and M′", "Si(SiH₃)(OH)R–SiH₃, in which what changes is the group R on the centre", "Si(SiH₃)₂(OH)–SiH₃ with each etchant"], "structures_ang": {"the separate cluster": ["O 1.769 0.957 -0.796", "Si 0.400 0.199 -0.180", "Si 0.738 -2.098 -0.523", "Si 0.139 0.630 2.121", "Si -1.545 0.896 -1.312", "H 1.812 1.925 -0.749", "H 1.955 -2.570 0.191", "H -0.440 -2.839 0.001", "H 0.890 -2.403 -1.970", "H 1.317 0.153 2.893", "H -0.026 2.088 2.373", "H -1.073 -0.075 2.619", "H -1.761 2.358 -1.143", "H -2.724 0.178 -0.758", "H -1.449 0.602 -2.767"], "the reactants' complex": ["O 0.009 0.168 -0.066", "Si -1.386 -0.160 0.703", "Si -3.248 0.854 -0.333", "Si -1.837 -2.476 0.770", "Si -1.388 0.584 2.943", "O 1.338 -1.717 -1.175", "O 2.373 -2.017 -0.212", "O 0.210 1.832 -2.117", "O 1.970 1.523 1.068", "O 3.817 0.270 -0.561", "O 2.336 0.235 -2.971", "H 0.785 -0.986 -0.709", "H -3.395 0.417 -1.750", "H -4.509 0.502 0.379", "H -3.137 2.341 -0.340", "H -3.103 -2.744 1.510", "H -0.749 -3.231 1.454", "H -1.986 -3.052 -0.596", "H -0.289 -0.040 3.734", "H -2.675 0.238 3.610", "H -1.215 2.061 3.038", "H 2.991 -1.241 -0.311", "H 0.067 1.215 -1.338", "H -0.567 1.711 -2.682", "H 2.083 1.185 1.969", "H 1.199 1.005 0.687", "H 3.235 0.796 0.041", "H 3.434 0.418 -1.454", "H 1.616 0.881 -2.780", "H 2.022 -0.573 -2.510"], "saddle 1": ["O -1.173 0.320 -2.157", "Si -1.004 1.369 -0.853", "Si -2.381 1.048 1.021", "Si -1.995 3.271 -1.902", "Si 1.064 2.308 -0.244", "O -0.007 -0.533 0.047", "O -0.708 -1.717 -0.456", "O 0.605 -1.133 2.510", "O 2.381 -0.892 -1.092", "O 1.425 -3.463 -0.575", "O 1.683 -3.598 2.175", "H -1.007 -0.608 -1.884", "H -3.501 2.033 1.106", "H -3.003 -0.304 1.000", "H -1.613 1.174 2.291", "H -3.383 3.010 -2.395", "H -2.108 4.417 -0.950", "H -1.240 3.794 -3.083", "H 1.776 1.636 0.876", "H 0.822 3.719 0.176", "H 1.997 2.360 -1.406", "H 0.012 -2.398 -0.520", "H 0.330 -0.869 1.572", "H -0.210 -1.116 3.032", "H 1.489 -0.676 -0.689", "H 2.303 -0.642 -2.025", "H 1.586 -3.571 0.393", "H 1.966 -2.682 -0.829", "H 2.596 -3.554 2.497", "H 1.298 -2.701 2.365"], "intermediate 1": ["O -0.950 0.815 0.519", "Si -0.472 0.210 -1.008", "Si -0.423 2.595 -1.734", "Si -2.112 -0.299 -2.621", "Si 1.790 -0.024 -1.667", "O -1.595 -2.110 0.097", "O -0.336 -1.530 -0.386", "O -1.353 -1.027 2.593", "O 1.187 1.810 1.962", "O 1.240 -0.664 3.262", "O 1.579 -2.510 1.255", "H 1.501 -1.310 2.562", "H 0.047 2.870 -3.134", "H 0.434 3.494 -0.888", "H -1.774 3.253 -1.683", "H -3.438 0.273 -2.237", "H -1.753 0.354 -3.916", "H -2.348 -1.741 -2.925", "H 1.904 0.414 -3.089", "H 2.462 -1.355 -1.578", "H 2.634 0.920 -0.874", "H 0.899 -2.157 0.621", "H -0.446 -0.909 2.985", "H -1.995 -0.823 3.290", "H 1.920 1.921 1.339", "H 0.417 1.553 1.399", "H 1.328 0.219 2.834", "H -1.589 -1.859 1.052", "H -1.160 0.161 1.222", "H 2.403 -2.548 0.747"], "saddle 2": ["O 0.812 1.680 -0.358", "Si 0.666 0.090 -1.054", "Si 1.701 0.302 -3.158", "Si 2.262 -0.890 0.410", "Si -0.244 -2.178 -1.620", "O -1.729 1.637 -1.188", "O -1.072 0.151 -1.175", "O -0.638 -0.826 3.052", "O -2.564 1.927 1.506", "O 0.148 1.694 2.263", "O -2.595 -0.820 1.091", "H 0.491 1.730 1.330", "H 0.724 0.733 -4.202", "H 2.815 1.296 -3.189", "H 2.274 -0.994 -3.623", "H 1.641 -1.812 1.408", "H 3.099 0.066 1.196", "H 3.206 -1.734 -0.380", "H -1.199 -2.812 -0.663", "H 0.919 -3.126 -1.671", "H -0.881 -2.285 -2.968", "H -1.897 -0.946 1.776", "H 0.083 -1.450 2.875", "H -0.272 0.059 2.812", "H -2.750 0.961 1.492", "H -1.662 1.979 1.887", "H 0.744 2.242 2.794", "H -2.051 1.710 -0.256", "H 0.062 2.231 -0.660", "H -2.094 -0.615 0.275"], "the products' complex": ["O -0.061 -0.184 0.544", "Si 1.334 -0.185 -0.255", "Si 1.313 -1.843 -1.937", "Si 3.172 -0.420 1.206", "Si 0.798 2.667 -1.395", "O 1.583 1.265 -1.049", "O -2.988 2.192 0.838", "O -0.642 1.689 2.317", "O -0.812 -2.504 1.604", "O -2.580 -2.746 -0.572", "O -2.275 0.049 -0.869", "H -2.575 -1.790 -0.796", "H 1.132 -3.203 -1.356", "H 0.189 -1.610 -2.889", "H 2.574 -1.868 -2.733", "H 4.476 -0.383 0.485", "H 3.112 -1.713 1.945", "H 3.189 0.674 2.220", "H -0.471 2.395 -2.117", "H 1.684 3.486 -2.255", "H 0.491 3.418 -0.153", "H -0.514 -1.611 1.259", "H -2.198 2.107 1.418", "H -0.370 0.979 1.660", "H -1.266 -2.315 2.438", "H -0.021 2.416 2.165", "H -1.994 -2.785 0.217", "H -2.849 1.483 0.173", "H -1.406 -0.027 -0.362", "H -2.026 0.366 -1.750"]}, "run_times": ["search by a learned potential (OrbMol-v2) plus a model of solvation (30 atoms): 1,036 s on 32 vCPUs (AMD EPYC).", "convergence of saddles, with the descents to their ends, by B3LYP-D4 in C-PCM water, in PySCF, 5 runs (30 atoms): 867 to 1,253 s each on 16 vCPUs (AMD EPYC, Intel Xeon).", "relaxation of the lowest candidates by B3LYP-D4 in C-PCM water, in PySCF, 3 runs (30 atoms): 460 to 663 s each on 16 vCPUs (AMD EPYC, Intel Xeon).", "vibrations by B3LYP-D4 in C-PCM water, in PySCF, 5 runs (30 atoms): 509 to 761 s each on 32 vCPUs (AMD EPYC).", "def2-TZVPD single points in PySCF, in four functionals in SMD water, and in ωB97M-V also in C-PCM and a vacuum, 8 runs (30 atoms): 566 to 1,243 s each on 8 vCPUs (AMD EPYC, Intel Xeon).", "search by a learned potential (OrbMol-v2) plus a model of solvation, 3 runs (15 to 16 atoms): 21 to 593 s each on 16 vCPUs (AMD EPYC).", "relaxation of the lowest candidates by B3LYP-D4 in C-PCM water, in PySCF, 5 runs (3 to 16 atoms): 17 to 224 s each on 4 vCPUs (AMD EPYC).", "vibrations by B3LYP-D4 in C-PCM water, in PySCF, 2 runs (15 to 16 atoms): 125 to 168 s each on 16 vCPUs (AMD EPYC, Intel Xeon).", "vibrations by B3LYP-D4 in C-PCM water, in PySCF, 3 runs (3 to 15 atoms): 7 to 266 s each on 4 vCPUs (AMD EPYC).", "search by a learned potential (OrbMol-v2) plus a model of solvation, 2 runs (3 to 4 atoms): 10 to 60 s each on 4 vCPUs (AMD EPYC).", "ωB97M-V/def2-QZVPPD single point in SMD water, in PySCF, 5 runs (30 atoms): 281 to 449 s each on 16 vCPUs (AMD EPYC, Intel Xeon).", "def2-TZVPD single points in PySCF, in four functionals in SMD water, and in ωB97M-V also in C-PCM and a vacuum, 5 runs (3 to 16 atoms): 18 to 203 s each on 4 vCPUs (AMD EPYC).", "ωB97M-V/def2-QZVPPD single point in SMD water, in PySCF, 2 runs (15 atoms): 132 to 136 s each on 4 vCPUs (AMD EPYC, Intel Xeon)."]}